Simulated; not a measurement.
{"formula": "Tb3CuSiS7", "space_group": "P6_3", "property": "Bader charges", "method": {"name": "r²SCAN, with Bader's analysis of the density", "program": "our DFT code", "known_error": "In our tests on ten compounds of lanthanides with 4f in the core, our DFT code's charge on the lanthanide was 0.03 to 0.08 e higher than VASP's, and no other element's differed by more."}, "notes": ["Sites are numbered by element in the order of the structure's list, and are given only where an element's atoms differ by 0.05 e or more.", "A Bader charge is not an oxidation state: in a salt it's usually smaller, and in an alloy it also counts how the atoms share the space.", "Our own script averages the atoms' charges, and gives any maximum of the density on a bond between two like atoms of a non-metal or metalloid to those atoms.", "The remaining notes are on the crystal's structure and ground state.", "Tb is calculated as trivalent, with its 4f electrons held in the core, so their moment and levels are left out. Its PAW file is pslibrary's, regenerated with an added f projector that was set by agreement with VASP.", "r²SCAN puts Cu's and Ag's filled d levels too high, so such a compound's gap is typically 0.6 to 1.1 eV too narrow, and can close."], "values": {"mean_charges_e": {"Tb": 1.97, "Cu": 0.38, "Si": 2.72, "S": -1.29}, "charges_of_unlike_sites_e": {"S1": -1.39, "S2": -1.19, "S3": -1.35}, "mean_basin_volumes_Å3": {"Tb": 16.0, "Cu": 12.6, "Si": 5.3, "S": 25.2}}, "structure": {"cell": {"a": 9.91, "c": 5.696}, "sites": [["Tb", "6c", 0.128, 0.3572, 0], ["Cu", "2a", 0, 0, 0.4608], ["Si", "2b", "1/3", "2/3", 0.589], ["S", "2b", "1/3", "2/3", 0.2205], ["S", "6c", 0.0928, 0.256, 0.4751], ["S", "6c", 0.1076, 0.5842, 0.7367]], "relaxed_in": "r²SCAN", "starting_structure": "a calculated one from the Materials Project"}, "ground_state": {"method": "r²SCAN", "program": "our DFT code", "energy_above_hull_meV_per_atom": 0, "magnetic_order_without_4f_moments": "none"}, "run_times": {"this_property": ["Our DFT code, r²SCAN single point with Bader charges (24 atoms, 112 k-points): 24 s on 16 vCPUs (AMD EPYC)."]}}